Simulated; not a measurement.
{"formula": "CaAl2Te4", "space_group": "P4/nbm", "property": "point defect", "of": {"defect": "Ca vacancy"}, "method": {"name": "HSE06 supercell at one k-point, with the atoms held where r²SCAN+rVV10 left them after a search in PBEsol, and corrected for its size", "program": "VASP 6.6.1, with our DFT code for the band gap and the permittivities, and pydefect 0.10.1 for the correction"}, "notes": ["Charges from +4 to −2 were calculated, in a supercell of 56 atoms whose images lie 13.2 Å apart. There, at one mean-value k-point, away from Γ, VASP relaxed 34 defect structures with PBEsol, and then, with r²SCAN+rVV10, the best at each charge that the defect held. A relaxation stops, often at its first step in the second functional, once it is predicted to gain under 4 meV more in the first or 8 meV in the second, and that gain is counted. One that runs out of steps may have up to 50 meV left. The size correction (after Kumagai and Oba) uses a static permittivity of 12.2 to 12.9 by axis.", "Only the nearest neighbours are listed, so longer bonds may be left out.", "The remaining notes are on the crystal's structure and ground state.", "The gap in r²SCAN+rVV10 is typically 20 to 30% too narrow, by our tests.", "With spin–orbit coupling a gap in r²SCAN+rVV10 is usually too narrow, so it needn't be nearer the real one than the gap without."], "caution": "Some of these results are doubtful; see the notes after them.", "structure": {"origin_choice": 2, "cell": {"a": 8.08, "c": 6.703}, "sites": [["Ca", "2a", 0.25, 0.25, 0], ["Al", "2c", 0.75, 0.25, 0], ["Al", "2d", 0.75, 0.25, 0.5], ["Te", "8m", 0.0725, 0.9275, 0.2474]], "relaxed_in": "r²SCAN+rVV10", "starting_structure": "a calculated one, made by putting other elements into a structure from the Materials Project or the Crystallography Open Database and relaxing it with the learned potential PET-OMat"}, "values": {"host_band_gap_eV": 1.98, "stable_charges": [2, 0, -2], "further_charges_may_be_stable": true, "transition_levels": [{"charges": "+2/0", "above_valence_band_eV": 0.05, "below_conduction_band_eV": 1.93}, {"charges": "0/-2", "above_valence_band_eV": 0.44, "below_conduction_band_eV": 1.54}]}, "ground_state": {"method": "r²SCAN+rVV10", "program": "our DFT code", "energy_above_hull_meV_per_atom": 7, "magnetic_order": "none"}, "notes_on_the_results": {"notes": ["VASP then ran HSE06 on six of the defect's structures and on the perfect cell, with the atoms held. Those are the states that were stable in r²SCAN or might become so, and the hybrid hasn't tested any other charge. The valence-band top is the perfect cell's highest level, moved by r²SCAN's step from its k-point to the true top, and the gap of 2.0 eV is HSE06's by our DFT code. These values leave out spin–orbit coupling, which narrows the ground state's gap by 0.12 eV.", "As the Fermi level rises through the gap, the defect's charge goes from +2 to 0, then −2. (+2/0) lies 0.05 eV above the valence-band top and 1.93 eV below the conduction-band bottom. It takes more than one electron at once, but there the charge +1 lies 0.06 eV higher, so near that a negative U isn't shown. (0/−2) lies 0.44 eV above the valence-band top and 1.54 eV below the conduction-band bottom. It takes more than one electron at once (negative U), and there the charge −1 lies 0.11 eV higher.", "Counting from the valence-band top, the study from r²SCAN+rVV10's energies, in the same gap, has (+1/0) at 0.09 eV; (0/−2) at 0.40 eV.", "At a charge of −2, its 8 nearest Te (at first 3.41 Å away) move about 0.05 Å outwards, and its 4 nearest Al (at first 4.04 Å away) move about 0.1 Å inwards. At a charge of 0, one Te atom nearby moves 1.5 Å, and then has 2 Al at 2.73 to 2.77 Å and 1 Te at 2.91 Å. At a charge of +2, one Te atom nearby moves 1.4 Å, and then has 2 Al at 2.73 Å and 1 Te at 2.93 Å, while one other Te atom moves 1.4 Å, and 4 atoms have between them formed 2 Te–Te bonds of 2.92 Å.", "At a charge of +4 and +2 at least one starting structure didn't settle, or rearranged the whole cell, and is left out. At a charge of 0 or above, the vacancy's holes can bond the anions around it in many ways. So further starting structures brought those anions together, or moved one towards the empty site. The most promising new structures, if any, were also relaxed in r²SCAN+rVV10, and count where it finds them clearly lower. A still lower one isn't ruled out. That near the valence-band top, and at so high a charge, (+2/0) may not lie in the gap at all, given the error of the correction for the cell's size."], "on_the_method": {"known_error": "This sort of defect wasn't checked systematically, but donors' levels deeper than 0.1 eV were 0.3 eV from measured ones on average, and anion vacancies' 0.5 eV."}}, "run_times": {"this_property": ["Our DFT code, r²SCAN single point, 2 runs (14 atoms): 10 s (24 k-points) and 15 s (96 k-points) on 4 vCPUs (AMD EPYC).", "Our DFT code, r²SCAN single point with band energies (14 atoms, 24 k-points, bands at 53 k-points): 12 s on 16 vCPUs (AMD EPYC).", "Our DFT code, r²SCAN single point with band energies (14 atoms, 24 k-points, bands at 28 k-points): 20 s on 4 vCPUs (AMD EPYC).", "Our DFT code, HSE06 single point with band energies (14 atoms, 36 k-points, bands at 1 k-point): 53 s on 16 vCPUs (AMD EPYC).", "Our DFT code, r²SCAN single point with band energies (14 atoms, 54 k-points, bands at 4 k-points): 14 s on 4 vCPUs (Intel Xeon).", "Our DFT code, r²SCAN DFPT Γ-point phonons, permittivity and Born charges with their ground state (14 atoms, 36 k-points, further k-points of its own for the field's response): 1.8 min on 16 vCPUs (Intel Xeon).", "pydefect, finite-size charge corrections, 47 runs: 1 to 4 s each on 4 vCPUs, summing to 1.8 min.", "Its runs, timed or not, include those on the perfect crystal, and the semilocal search for the defect's structures."]}}